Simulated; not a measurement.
{"formula": "Rb4Pu3HfTe8", "space_group": "R-3m", "property": "relaxed structure and formation energy", "method": {"name": "r²SCAN+rVV10", "program": "dft", "known_error": "On compounds of Pa to Cm in our tests, with or without rVV10, it missed over 50 measured formation enthalpies by 0.07 to 0.08 eV per atom and 147 volumes by 2.2% on average."}, "notes": ["A learned potential took the relaxation's first steps, and DFT finished it. No distortion of lower symmetry was looked for, except any that an order of spins or orbitals brings, so the crystal may be unstable against one.", "The values with spin–orbit coupling rest on a further run, with no atom moved and the spins started along c. All the others leave it out. With Pa to Cm we haven't tested the coupling's effect on the formation energy against measurement, and it can differ much between functionals and between programs.", "The hull is built from a list of measured and predicted phases of these elements, in the same method. Most of those were relaxed by a learned potential and then loosely by DFT, which in a few left the potential's cell as it was.", "In our tests the cohesive energies of 22 transition metals missed by 0.4 eV per atom on average, and a compound carries its elements' errors in proportion.", "In our tests the cohesive energies of Th to Cm missed by up to 1 eV per atom.", "The density takes Pu's mass number as 244.", "The states at the Fermi level are averaged over about 0.1 eV.", "A label such as Rb1 counts that element's sites, in the structure's order.", "Our list of phases has no other structure of this formula, so none was compared.", "A partly filled 5f shell has several states in r²SCAN, and a calculation can end in one that is up to 0.1 eV per atom above the lowest, with another gap and another ranking of the magnetic orders. In our tests, r²SCAN's volumes for metals with moments on plutonium ran from 6% too small to 10% too large.", "The moments on plutonium are the spins alone, without the orbital moment, which opposes the spin and is usually as large or larger. The real moments on plutonium, and their order, may be quite different, and in many such metals they vanish. With five 5f electrons plutonium's real moment is about 1 μB at most, and with six it is zero, so a larger spin here doesn't mean a larger real moment.", "Plutonium has no stable isotope, so this crystal is radioactive.", "r²SCAN+rVV10 can give a metal moments that are too large, or that the real one lacks, and can choose the wrong order."], "caution": "Some of these results are doubtful; see the notes after them.", "values": {"formation_energy_eV_per_atom": -1.358, "energy_above_hull_meV_per_atom": 5, "cohesive_energy_eV_per_atom": 3.93, "band_gap_eV": 0.0, "states_at_fermi_level_per_eV_per_atom": 0.54, "unenhanced_sommerfeld_coefficient_mJ_per_K2_per_mol_of_atoms": 1.26, "density_g_per_cm3": 6.32, "volume_Å3_per_atom": 37.32, "magnetic_order": "antiferromagnetic", "kind_of_order_is_decided_in_this_method": true, "net_moment_μB_per_formula_unit": 0.0, "formation_energy_with_spin_orbit_eV_per_atom": -1.326, "band_gap_with_spin_orbit_eV": 0.0, "states_at_fermi_level_with_spin_orbit_per_eV_per_atom": 0.93, "dimensions_of_bonding": 3, "is_polar": false, "nearest_neighbours_Å": {"Hf–Te": 2.94, "Pu–Te": 3.15, "Rb–Te": 3.58}, "neighbours": {"Rb1": "6 Te at 3.78 Å [RbTe₆ octahedron, angles 80 to 100°]", "Rb2": "6 Te at 3.58 Å [RbTe₆ octahedron, angles 72 to 108°]", "Pu": "6 Te (2 at 3.15 and 4 at 3.18 Å) [PuTe₆ octahedron, angles 81 to 99°]", "Hf": "6 Te at 2.94 Å [HfTe₆ octahedron]", "Te1": "3 Pu at 3.15 Å and 3 Rb at 3.58 Å", "Te2": "1 Hf at 2.94 Å, 2 Pu at 3.18 Å and 3 Rb (2 at 3.58 and 1 at 3.78 Å)"}, "lowest_mixture_of_other_formulas": [{"formula": "RbPuTe2", "space_group": "R-3m", "share_of_atoms": 0.75, "formation_energy_eV_per_atom": -1.453, "structure_is_by_analogy": true}, {"formula": "Rb2HfTe3", "space_group": "P2_1/c", "share_of_atoms": 0.188, "formation_energy_eV_per_atom": -1.182, "structure_is_by_analogy": true}, {"formula": "Hf3Te2", "space_group": "I4/mmm", "share_of_atoms": 0.034, "formation_energy_eV_per_atom": -0.709, "structure_is_from": "the Materials Project"}, {"formula": "Hf5Te8", "space_group": "C2/m", "share_of_atoms": 0.029, "formation_energy_eV_per_atom": -0.935, "structure_is_by_analogy": true}], "energy_above_that_mixture_meV_per_atom": 5}, "structure": {"cell": {"a": 9.064, "c": 25.181}, "sites": [["Rb", "3a", 0, 0, 0], ["Rb", "9e", 0.5, 0, 0], ["Pu", "9d", 0.5, 0, 0.5], ["Hf", "3b", 0, 0, 0.5], ["Te", "6c", 0, 0, 0.2365], ["Te", "18h", 0.1549, 0.8451, 0.5659]], "relaxed_in": "r²SCAN+rVV10", "before_relaxation": {"source": "a calculated one from the Alexandria database", "space_group": "R-3m", "cell": {"a": 9.055, "c": 25.583}, "sites": [["Rb", "3a", 0, 0, 0], ["Rb", "9e", 0.5, 0, 0], ["Pu", "9d", 0.5, 0, 0.5], ["Hf", "3b", 0, 0, 0.5], ["Te", "6c", 0, 0, 0.2343], ["Te", "18h", 0.1561, 0.8439, 0.5651]]}}, "notes_on_the_results": {"notes": ["Through its 6 Te, Pu shares edges with 4 Pu and 2 Hf. Through its 6 Te, Hf shares edges with 6 Pu. That count leaves out Rb.", "The formation energy is relative to bcc Rb, distorted δ-Pu (not its usual form, antiferromagnetic in r²SCAN+rVV10, unlike the real metal), hcp Hf and trigonal Te.", "Any gap is under 0.05 eV. Its Fermi level lies less than 0.1 eV above a gap of about 0.4 eV, with 2 electrons between them for every 32 atoms. DFT can miss strong correlation in the 5f bands of plutonium, so the real states at the Fermi level may be quite different.", "Spin–orbit coupling's change in the states at the Fermi level is so large that it may come from a sharp peak in the density of states, and is then unreliable."]}, "run_times": {"relaxation_and_ground_state": ["The learned potential PET-OMat, first guess at the structure, which DFT may not use (16 atoms): 7 s on 4 vCPUs (AMD EPYC).", "r²SCAN+rVV10 single point (16 atoms, 16 k-points, spin-polarised): 3.1 min on 4 vCPUs (Intel Xeon).", "r²SCAN+rVV10 single point, 8 runs (spin-polarised, light settings): from 75 s (16 atoms, 256 k-points) to 13 min (32 atoms, 64 k-points) on 16 vCPUs, summing to 42 min.", "r²SCAN+rVV10 single point (64 atoms, 64 k-points, spin-polarised, light settings): 12 min on 32 vCPUs (Intel Xeon).", "r²SCAN+rVV10 relaxation, 4 runs (spin-polarised): from 9.0 min (16 atoms, 108 k-points, 8 steps) to 42 min (32 atoms, 256 k-points, 2 steps) on 16 vCPUs (Intel Xeon), summing to 1.7 h.", "r²SCAN+rVV10 single point with band energies (32 atoms, 256 k-points, bands at 46 k-points, spin-polarised): 12 min on 16 vCPUs (AMD EPYC).", "r²SCAN+rVV10 single point with density of states (32 atoms, 25 k-points, 200-point k-mesh for the density of states, spin-polarised): 2.3 min on 16 vCPUs (AMD EPYC).", "r²SCAN+rVV10+SOC single point with density of states (32 atoms, 25 k-points, 200-point k-mesh for the density of states): 2.2 h on 16 vCPUs (Intel Xeon).", "Together these used 84 vCPU-hours."]}}